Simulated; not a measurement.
{"formula": "Ag3NSeO3", "space_group": "R3c", "property": "point defect", "of": {"defect": "N vacancy"}, "method": {"name": "r²SCAN supercell at one k-point, searched from several starting structures in PBEsol, corrected for its size, and set against HSE06's band edges", "program": "VASP 6.6.1, with our DFT code for the band edges and the permittivity, and pydefect 0.10.1 for the correction", "known_error": "Seven anion vacancies' levels were 0.6 eV from measured ones on average; formation energies were 0.5 eV off for Schottky and Frenkel pairs, nearly all in halides, and a like calculation of neutral oxygen vacancies was 0.8 eV off."}, "notes": ["Charges from +3 to −1 were calculated, in a supercell of 64 atoms whose images lie 10.5 Å apart. There, at one mean-value k-point, away from Γ, VASP relaxed twelve defect structures with PBEsol, and then, with r²SCAN, the best at each charge that the defect held. A relaxation stops, often at its first step in the second functional, once it is predicted to gain under 4 meV more in the first or 8 meV in the second, and that gain is counted. One that runs out of steps may have up to 50 meV left. The size correction (after Kumagai and Oba) uses a static permittivity of 8.1 to 10.6 by axis.", "The remaining notes are on the crystal's structure and ground state.", "r²SCAN puts Cu's and Ag's filled d levels too high, so such a compound's gap is typically 0.8 to 1.5 eV too narrow, and can close."], "caution": "Some of these results are doubtful; see the notes after them.", "values": {"host_band_gap_eV": 1.85, "stable_charges": [1, 0, -1], "transition_levels": [{"charges": "+1/0", "above_valence_band_eV": 1.02, "below_conduction_band_eV": 0.84}, {"charges": "0/-1", "above_valence_band_eV": 1.39, "below_conduction_band_eV": 0.46}], "formation_energy_with_fermi_level_at_valence_band_top_eV": {"+1": -1.88, "0": -0.86, "-1": 0.53}, "formation_energy_with_fermi_level_in_mid_gap_eV": -0.95, "growth_for_these_energies": {"chemical_potentials_from_elements_at_0_K_eV": {"N": 0.0}, "in_equilibrium_with": ["the phases into which the crystal would decompose, in its place", "solid Ag₂SeO₃ from the Materials Project", "solid Ag₂Se from the Materials Project"]}, "unpaired_electrons": {"+1": 0, "0": 1, "-1": 0}, "capture_of_a_carrier": {"charge_before": 0, "captures": "hole", "zero_phonon_line_eV": 1.02, "relaxation_energy_eV": 0.37, "mean_phonon_energy_meV": 24, "huang_rhys_factor": null, "classical_barrier_to_nonradiative_capture_eV": 0.28, "emission_peak_if_radiative_eV": 0.64, "emission_width_at_300_K_eV": 0.34}}, "structure": {"cell": {"a": 8.462, "c": 11.555}, "sites": [["Ag", "18b", 0.0609, 0.2614, 0], ["N", "6a", 0, 0, 0.068], ["Se", "6a", 0, 0, 0.2174], ["O", "18b", 0.0733, 0.2086, 0.2726]], "relaxed_in": "r²SCAN", "starting_structure": "a measured one from the Crystallography Open Database"}, "ground_state": {"method": "r²SCAN", "program": "our DFT code", "energy_above_hull_meV_per_atom": 327, "magnetic_order": "none"}, "notes_on_the_results": {"notes": ["Its formation energy is below zero at every Fermi level, so either the crystal takes up this defect in bulk, or a competing phase that would limit it isn't listed.", "Aligned by the mean electrostatic potential, HSE06's valence-band top lies 0.63 eV below r²SCAN's, and its conduction-band bottom 0.30 eV above r²SCAN's, whose gap is 0.93 eV with the supercell's settings. Unless it is said below, a deep level stays put while those edges move, so its depth changes by that edge's shift.", "At a charge of +1, its nearest Se (at first 1.73 Å away) moves about 0.15 Å inwards. At a charge of 0, with one unpaired electron and 56% of the atoms' spin on six Ag and one Se, its nearest Se (at first 1.73 Å away) moves about 0.15 Å inwards. At a charge of −1, its nearest Se (at first 1.73 Å away) moves about 0.1 Å inwards.", "By these energies the crystal can't form from N₂ and O₂ at 1000 K and 1 bar (−1.03 eV for N and −1.10 eV for O), so, of the growths that its competing phases allow, the one that needs the least of those gases is taken, whether or not it is the best. These energies put the crystal 325 meV per atom above its competing phases of other formulas, so it is taken as level with them, which narrows the chemical potentials' range or fixes them.", "At a charge of 0 the defect can capture a hole from the valence-band top, which frees 1.02 eV. The atoms then move, by 10.3 amu^½ Å in mass-weighted distance, and give 0.37 eV to phonons, so the emission peaks at 0.64 eV. Of that relaxation, 0.13 eV is the correction for the cell's size, mostly for the ions' polarisation beyond it. The motion and its forces are only those within the cell. By the forces that set off that motion, the phonons' mean energy is 24 meV, and so the Huang–Rhys factor is 16. That makes the band 0.22 eV wide at half its height in the cold, and 0.34 eV at 300 K. The two states' parabolas cross 0.28 eV up, which is the classical barrier to capture without light. Any error in HSE06's gap passes into these energies. Stiff modes rule the phonons' mean energy, and far softer ones the atoms' motion, so that Huang–Rhys factor can't be trusted. In our tests in GaN, this method's emission peaks were 0.15 to 0.9 eV too low.", "No growth is in equilibrium with so unstable a crystal. Its own atoms' chemical potentials are on average 0.33 eV higher than those that are used, and one element's may be many times that, which would shift the formation energies, but not the levels."]}, "run_times": {"this_property": ["Our DFT code, r²SCAN single point (16 atoms, 50 k-points): 12 s on 4 vCPUs (AMD EPYC).", "Our DFT code, HSE06 single point (16 atoms, 80 k-points): 56 s on 16 vCPUs (AMD EPYC).", "Our DFT code, r²SCAN single point with band energies (16 atoms, 108 k-points, bands at 4 k-points): 10 s on 4 vCPUs (AMD EPYC).", "Our DFT code, r²SCAN DFPT Γ-point phonons, permittivity and Born charges with their ground state (16 atoms, 108 k-points, further k-points of its own for the field's response): 1.9 min on 16 vCPUs (AMD EPYC).", "pydefect, finite-size charge corrections, 13 runs: 2 to 3 s each on 4 vCPUs (AMD EPYC), summing to 34 s.", "Its runs, timed or not, include those on the perfect crystal, and any on an element, but not those behind its hull of competing phases."]}}